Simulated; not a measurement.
{"series": "Na through openings in monolayer 1H-WSe₂", "what_changes": "the opening", "about": "These values are gathered from the members' own records, and the series may have further members that aren't given here. A pair of members is compared in the methods that have both. The methods disagree on it if two put it in opposite orders, each by more than any stated margin, and it's otherwise too close to tell if one is within that margin. Signs are counted likewise. A percentage is null where the mean size is within the margin. Agreement between methods doesn't show that they're right.", "quantities": [{"quantity": "the barrier for one neutral atom to pass through, from where it lands on the upper face (0 where it falls into the opening; a low one can hide a deep trap, as it leaves out the energy to get away), in eV", "methods_and_checks": ["Plane-wave PAW DFT in our DFT code, on a neutral, free-standing sheet. r²SCAN+rVV10 (in TaS₂ and NbS₂, rev-vdW-DF2) relaxed the minima and paths, which the learned potential PET-MAD-S 1.6 proposed, and the other functionals are single points at its structures. The barriers are unchecked, as we found no measured one for a metal's passage through a known opening. Against related measurements, mostly on supported sheets or bulk crystals, r²SCAN+rVV10 missed two of our marks. Taking a top under the free atom's energy plus 0.3 eV as passable, it gave 4 of 5 reported outcomes (3 of them inferred with DFT's help), but not the only one that was blocked, Au at bilayer silica. For K on graphene it gave a binding 46% (0.46 eV) stronger, and a height just over 7% lower, than those on graphite, against marks of 25% and 7%. It met our marks on 6 bond lengths in graphene's holes (1.2% off on average; 4 are EXAFS fits of N-doped carbon powders) and on adatoms' sites and magnetism (5 of 6 right, but not Co's site). The search can miss a lower path or minimum. A second one, with other random starts and twice the effort, moved 5 of 58 random cases' barriers by over 0.1 eV: one down by 0.4 eV (53%), and four up by 8 to 14%. Another learned potential led DFT to a barrier over 0.1 eV lower in 2 of 27 (by 4 to 5%), and to such a deeper minimum in 1 of 28 (by 7% of its binding). Cells about twice as large moved 10 barriers by 0.05 eV on average (1.5% of their mean, but 45% of the smallest), and their binding energies by up to 7%, though the cases that depend most on the k-mesh weren't among them. In 4 cases VASP, on the same structures, differed by up to 0.02 eV in the barrier (at most 8%) and up to 0.13 eV in the binding energy (29% of that one)."], "members": [{"member": "O in place of one Se of the upper face", "r²SCAN+rVV10": 5.77, "HSE06+rVV10": 5.66, "rev-vdW-DF2": 5.68, "RPBE": 5.66}, {"member": "no defect", "r²SCAN+rVV10": 6.1, "HSE06+rVV10": 6.09, "rev-vdW-DF2": 6.05, "RPBE": 6.21}, {"member": "one Se vacancy in the upper face", "r²SCAN+rVV10": 6.28, "HSE06+rVV10": 6.28, "rev-vdW-DF2": 6.15, "RPBE": 6.32}, {"member": "one W vacancy", "note": "A trap lies on the path, out of which the atom has to climb about 1.3 eV in r²SCAN+rVV10, more than the barrier from above. On the way from below the atom meets a trap, out of which it has to climb about 1.3 eV in r²SCAN+rVV10, more than the barrier from that side. In r²SCAN+rVV10 the opening holds the atom 2.0 eV more tightly than the perfect sheet does, so getting away costs more than passing.", "r²SCAN+rVV10": 1.04, "HSE06+rVV10": 0.86, "rev-vdW-DF2": 1.06, "RPBE": 1.12}, {"member": "two Se vacancies, one in each face and as close as they can be", "r²SCAN+rVV10": 5.03, "HSE06+rVV10": 4.84, "rev-vdW-DF2": 5.02, "RPBE": 5.29}, {"member": "two neighbouring Se vacancies in the upper face", "r²SCAN+rVV10": 5.95, "HSE06+rVV10": 6.13, "rev-vdW-DF2": 5.85, "RPBE": 6.03}, {"member": "a vacancy of one W and three of its Se neighbours (cut from the upper face)", "note": "In r²SCAN+rVV10 the opening holds the atom 1.5 eV more tightly than the perfect sheet does, so getting away costs more than passing.", "r²SCAN+rVV10": 1.17, "HSE06+rVV10": 1.14, "rev-vdW-DF2": 1.15, "RPBE": 1.09}, {"member": "two neighbouring empty Se columns", "note": "In r²SCAN+rVV10 the opening holds the atom 1.5 eV more tightly than the perfect sheet does, so getting away costs more than passing.", "r²SCAN+rVV10": 1.31, "HSE06+rVV10": 1.11, "rev-vdW-DF2": 1.58, "RPBE": 1.74}, {"member": "a vacancy of one W and all its six Se neighbours", "note": "In r²SCAN+rVV10 the opening holds the atom 2.4 eV more tightly than the perfect sheet does, so getting away costs more than passing. ", "r²SCAN+rVV10": 0.28, "HSE06+rVV10": 0.21, "rev-vdW-DF2": 0.25, "RPBE": 0.27}], "agreement": {"margin": 0.1, "all methods": {"on_each_member's_sign": {"agree": 9, "disagree": 0}, "on_each_pair's_order": {"agree": 32, "disagree": 0, "too_close_to_tell": 4}}, "HSE06+rVV10 against r²SCAN+rVV10": {"on_each_member's_sign": {"agree": 9, "disagree": 0}, "on_each_pair's_order": {"agree": 34, "disagree": 0, "too_close_to_tell": 2}, "mean_difference": -0.0678, "mean_absolute_difference_as_percent_of_the_mean_size": 2.9, "mean_absolute_difference_in_changes_between_members_as_percent_of_their_mean_size": 4.7}, "rev-vdW-DF2 against r²SCAN+rVV10": {"on_each_member's_sign": {"agree": 9, "disagree": 0}, "on_each_pair's_order": {"agree": 34, "disagree": 0, "too_close_to_tell": 2}, "mean_difference": -0.0156, "mean_absolute_difference_as_percent_of_the_mean_size": 2.2, "mean_absolute_difference_in_changes_between_members_as_percent_of_their_mean_size": 4.0}, "RPBE against r²SCAN+rVV10": {"on_each_member's_sign": {"agree": 9, "disagree": 0}, "on_each_pair's_order": {"agree": 35, "disagree": 0, "too_close_to_tell": 1}, "mean_difference": 0.0889, "mean_absolute_difference_as_percent_of_the_mean_size": 3.6, "mean_absolute_difference_in_changes_between_members_as_percent_of_their_mean_size": 6.5}}}, {"quantity": "the atom's binding energy in the deepest minimum that was found at the opening with the sheet's atoms in their places, from the free atom (positive where it binds), in eV", "methods_and_checks": ["Plane-wave PAW DFT in our DFT code, on a neutral, free-standing sheet. r²SCAN+rVV10 (in TaS₂ and NbS₂, rev-vdW-DF2) relaxed the minima and paths, which the learned potential PET-MAD-S 1.6 proposed, and the other functionals are single points at its structures. The barriers are unchecked, as we found no measured one for a metal's passage through a known opening. Against related measurements, mostly on supported sheets or bulk crystals, r²SCAN+rVV10 missed two of our marks. Taking a top under the free atom's energy plus 0.3 eV as passable, it gave 4 of 5 reported outcomes (3 of them inferred with DFT's help), but not the only one that was blocked, Au at bilayer silica. For K on graphene it gave a binding 46% (0.46 eV) stronger, and a height just over 7% lower, than those on graphite, against marks of 25% and 7%. It met our marks on 6 bond lengths in graphene's holes (1.2% off on average; 4 are EXAFS fits of N-doped carbon powders) and on adatoms' sites and magnetism (5 of 6 right, but not Co's site). The search can miss a lower path or minimum. A second one, with other random starts and twice the effort, moved 5 of 58 random cases' barriers by over 0.1 eV: one down by 0.4 eV (53%), and four up by 8 to 14%. Another learned potential led DFT to a barrier over 0.1 eV lower in 2 of 27 (by 4 to 5%), and to such a deeper minimum in 1 of 28 (by 7% of its binding). Cells about twice as large moved 10 barriers by 0.05 eV on average (1.5% of their mean, but 45% of the smallest), and their binding energies by up to 7%, though the cases that depend most on the k-mesh weren't among them. In 4 cases VASP, on the same structures, differed by up to 0.02 eV in the barrier (at most 8%) and up to 0.13 eV in the binding energy (29% of that one)."], "members": [{"member": "O in place of one Se of the upper face", "r²SCAN+rVV10": 1.28, "HSE06+rVV10": 1.2, "rev-vdW-DF2": 0.96, "RPBE": 0.56}, {"member": "no defect", "r²SCAN+rVV10": 0.8, "HSE06+rVV10": 0.73, "rev-vdW-DF2": 0.52, "RPBE": 0.17}, {"member": "one Se vacancy in the upper face", "r²SCAN+rVV10": 2.05, "HSE06+rVV10": 2.08, "rev-vdW-DF2": 1.72, "RPBE": 1.46}, {"member": "one W vacancy", "r²SCAN+rVV10": 2.81, "HSE06+rVV10": 2.94, "rev-vdW-DF2": 2.29, "RPBE": 1.94}, {"member": "two Se vacancies, one in each face and as close as they can be", "r²SCAN+rVV10": 1.97, "HSE06+rVV10": 2.0, "rev-vdW-DF2": 1.67, "RPBE": 1.41}, {"member": "two neighbouring Se vacancies in the upper face", "r²SCAN+rVV10": 2.12, "HSE06+rVV10": 2.13, "rev-vdW-DF2": 1.8, "RPBE": 1.54}, {"member": "a vacancy of one W and three of its Se neighbours (cut from the upper face)", "r²SCAN+rVV10": 2.32, "HSE06+rVV10": 2.31, "rev-vdW-DF2": 2.03, "RPBE": 1.81}, {"member": "two neighbouring empty Se columns", "r²SCAN+rVV10": 2.33, "rev-vdW-DF2": 1.99, "RPBE": 1.72}, {"member": "a vacancy of one W and all its six Se neighbours", "r²SCAN+rVV10": 3.17, "HSE06+rVV10": 3.12, "rev-vdW-DF2": 2.95, "RPBE": 2.74}]}]}